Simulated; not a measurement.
{"defect": "a dangling bond on Ge, backed by two Ge and one O", "passivant": "Cl", "place": "0.3 Å into the Ge from interface 2, the lower (001) face of Ge under HfO₂", "stack": "HfO₂ on Ge(001)", "series": ["one dangling bond's passivants (at H105, a dangling bond on Ge, backed by two Ge and one O) in a stack of HfO₂ on Ge(001), by the passivant", "Cl on the dangling bonds in a stack of HfO₂ on Ge(001)"], "model": "The clean cell has 215 atoms and is 11.4 × 11.4 Å in the plane. It repeats 15 Å of Ge and 13 Å of amorphous HfO₂, with no vacuum. The cell is a periodic stack of 15 Å of Ge(001), at its own r²SCAN lattice in the plane, and 13 Å of amorphous HfO₂, of about 10.0 g/cm³. The channel's two faces have 24 Ge–O and 4 Ge–H bonds, and 2 Ge–Ge between their own atoms. The film has just enough oxygen to close every shell. The learned potentials NEP89 and PET-MAD melted the film and cooled it over about 160 ps, with restraints that kept the faces' chosen bonds, the layers and a small dipole, and kept it from crystallising. It was chosen from several such quenches for a clean gap and a weak field in the channel, in r²SCAN. r²SCAN made and undid 12 defects in it, to let it settle, and relaxed its atoms and its period. A real interface has many local structures, and this is only one model.", "method": "Plane-wave PAW DFT in our DFT code, with waves that fade out about a cutoff of 510 eV and end at 561, the one k-point (¼, ¼, ¼) and 0.01 eV of Gaussian smearing. The meta-GGA r²SCAN and the screened hybrid HSE06 each relaxed all the atoms, at a fixed lattice. The learned potential PET-MAD, which knows no charge, relaxed 11 starts of the bare defect and 40 with the passivant, and proposed their forms. Rough neutral single points, and then the relaxed states' orbitals, suggested which charges could be stable with the Fermi level between about -1.6 and 2.5 eV on HSE06's scale below. No charge past ±4 was tried, nor past ±2 in a cell that differs from the clean one only by an O atom or an added H. r²SCAN relaxed the likeliest forms, and any that were built by rule, with the charge +1, 0 or −1 when bare and 0 with the passivant. In each charge that the passivated one held, it also relaxed any new form among the lowest two that another learned potential found from those forms and 32 or more distortions. For the passivated defect that search had two rounds, whose starts and forms are counted together, repeats included. The second had more and other distortions, and handed up to twice as many forms to r²SCAN. HSE06 relaxed the lowest of them, and further starts. Each charge's lowest state was then solved again with a free spin and a search for lower electronic states. A charge counts only if it stays at the defect, and its periodic images are removed by this study's own solution of Komsa and Pasquarello's model for layered dielectrics. The single points are only of the charges that HSE06 holds. So small a cell can't show a shallow level. A layer's band edges are calculated apart, in the same functional on a k-mesh, and lined up by the potential at its inner atoms. They are the bulk material's, and lack a thin layer's confinement, though a monolayer's are those of the lone sheet. A crystal's have r²SCAN's shift from spin–orbit coupling, which nothing else has, and a glass's lie in the tails of its bands. No energy has vibrations or temperature.", "known_errors": "Against 10 measured activation energies of H₂'s reaction with dangling bonds and of the H's loss, with zero-point terms, HSE06 was 0.35 eV off on average (16% of their size). That missed our marks, but beat predicting no change between like cases. The others' mean misses were: HISS 0.36 eV (17%), r²SCAN 0.39 eV (18%). At the Si and Ge of a channel, its barriers counted from H₂ in the gas were on average 0.33 eV too low (21%), and its energies to free an H atom 0.48 eV too high (18%). Some of the measured barriers count from H₂ dissolved in the oxide, which could move that first error by 0.1 eV (6%) either way. Those are all in Si, SiGe, SiC or SiO₂, and no other material's, passivant's or step's energy was checked. r²SCAN's anharmonic X–H stretches were on average 2.6% from 12 measured ones, some of them on free surfaces. That failed our check, as it did no better between like cases than predicting no change. Against 10 measured levels of dangling bonds at Si and SiC under SiO₂, HSE06 was 0.58 eV off on average (28% of the gap). That failed our check, as it did no better between like cases than predicting no change. On Si its +1/0 levels were on average 0.31 eV too low (28%), and its 0/−1 levels 0.13 eV too high (12%). On SiC those of a C adatom over a second-layer C, which may not be the measured centre, were 2.01 eV too high (62%). Against 46 measured levels of main-group defects in bulk crystals, placed in the middle of such stacks' channels, HSE06 gave a value for 43, and was 0.13 eV off on average (7% of the gap). That missed our marks, but beat predicting no change between like cases. Against 24 measured levels of transition metals placed likewise, HSE06 was 0.18 eV off on average (13% of the gap). That passed our check. Against 9 measured levels in insulators, which are less surely assigned, HSE06 gave a value for 7, and was 0.54 eV off on average (8% of the insulator's calculated gap), mostly too low. That missed our marks, but beat predicting no change between like cases. Against 36 measured valence offsets at insulators, HSE06 was 0.73 eV off on average (36% of their size), mostly too low. That missed our marks, but beat predicting no change between like cases. HSE06's isotropic hyperfine couplings were a median of 22% from 9 measured ones. That missed our marks, but beat predicting no change between like cases. This stack's HSE06 barrier for holes from Ge into amorphous HfO₂, as a mean over its interfaces, is 0.86 eV (32%) under the median of 6 laboratories' measurements, which span 0.6 eV. This stack's HSE06 barrier for electrons from Ge into amorphous HfO₂, as a mean over its interfaces, is 1.05 eV (53%) over the median of 3 laboratories' measurements. A 4×4 k-mesh moved r²SCAN's formation energies of seven defects by up to 0.03 eV (about 1%) in a stack on Si that is 12 Å wide, and a Si vacancy's by 0.18 eV (about 5%) in one of 11 Å. The search for forms had one round unless the method says two, and it can miss a lower one, above all in a glass. After one round, a harder search put some charge over 0.1 eV lower in r²SCAN in 18 of 70 random defects, by 0.55 eV on average (19% of those formation energies) and up to 1.3. After two, a third round did so in 8 of 50 others, by 0.47 eV on average (23% of those formation energies) and up to 1.0. A state with fewer than two unpaired electrons had our DFT code's light search for lower electronic states, and its standard one lowered none of 180 such states. In 139 defects, VASP's r²SCAN levels on the same structures differed by 0.02 eV on average (0.8% of the first layer's HSE06 gap). In 73 cases drawn at random, a wider search from another seed found a passivated form over 0.1 eV lower in r²SCAN for 21, by up to 3.44 eV (74% of its binding energy). In 69 cases, VASP's r²SCAN binding energy on the same structures differed by 0.03 eV on average (0.5%).", "notes": ["The stack was built round an H atom at this site, so a larger passivant may have less room than one that was there as the insulator grew.", "In each charge the search preferred forms in which the passivant stays as a cap on that atom. One with other bonds can be lower.", "Bare: At a level outside the gap of Ge, one of the two charges would in time give its carrier to those bands. It stays at the defect here, since this thin cell's gap is wider or its own atoms hold it.", "With the passivant: No other charge was run, as no form had an orbital at the defect that could take one in that range. This cell can't show a shallow level.", "With the passivant: The defect may have further levels in its own layer's wider gap, since a charge whose orbital lies in the bands of Ge can't be kept on it here."], "conventions": "Edges, levels and orbitals count from each functional's own valence edge of Ge, where that layer comes nearest to the bare defect. A built-in field makes that edge vary with depth, which moves any energy that changes the charge. A binding energy is what it takes to remove the passivant, and a reaction energy is negative where passivation gives energy off. An energy at an edge or at mid-gap has the Fermi level there in Ge, and each defect in its lowest held charge. Atoms keep their numbers in the clean stack, added ones follow those, and z runs across the layers. Each near atom is at its periodic image nearest the defect, so a bond may cross the cell's edge. An IAO charge is an atom's charge in our DFT code's intrinsic atomic orbitals.", "band_edges_eV": {"HSE06": {"Ge": {"valence": 0.0, "conduction": 0.67}, "amorphous HfO₂": {"valence": -1.79, "conduction": 3.76}}, "HISS": {"Ge": {"valence": 0.0, "conduction": 0.93}, "amorphous HfO₂": {"valence": -2.1, "conduction": 4.26}}, "TASK": {"Ge": {"valence": 0.0, "conduction": 0.73}, "amorphous HfO₂": {"valence": -1.36, "conduction": 3.96}}, "r²SCAN": {"Ge": {"valence": 0.0, "conduction": 0.26}, "amorphous HfO₂": {"valence": -1.26, "conduction": 3.19}}, "G₀W₀ from HSE06, in the bulk crystal, on HSE06's scale, with no like correction to the defect's levels": {"known_error": "G₀W₀'s edges aren't shown to be better than the hybrids'.", "Ge": {"valence": -0.51, "conduction": 0.27}}}, "binding_energy_eV": {"against a free Cl atom": {"with both in charge 0": {"HSE06": 2.2, "HISS": 2.3, "r²SCAN": 2.39}, "at the valence edge": {"HSE06": 2.2, "HISS": 2.3, "r²SCAN": 2.24}, "at mid-gap": {"HSE06": 1.9, "HISS": 2.11, "r²SCAN": 2.11}, "at the conduction edge": {"HSE06": 1.56, "HISS": 1.65, "r²SCAN": 1.98}}}, "reaction_energy_at_mid-gap_eV": {"exchanging atoms with Cl₂ molecules": {"HSE06": -0.59, "HISS": -0.9, "r²SCAN": -0.81}, "from HCl, giving off 1/2 H₂": {"HSE06": 0.39, "HISS": 0.12, "r²SCAN": 0.15}}, "effect on the gap of Ge": {"bare, it has a deep level in the gap; with the passivant, it is neutral across the gap": ["HSE06", "HISS"], "bare, it has the charge −1 across the gap, as a fixed charge or an ionised acceptor; with the passivant, it is neutral across the gap": ["r²SCAN"]}, "lowest_held_charges_as_the_Fermi_level_rises_through_that_gap": {"bare": {"HSE06": ["0", "−1"], "HISS": ["0", "−1"], "TASK": ["0", "−1"], "r²SCAN": ["−1"]}, "passivated": {"HSE06": ["0"], "HISS": ["0"], "r²SCAN": ["0"]}}, "charge_transition_levels_eV": {"bare": {"+1/0": {"HSE06": -0.26, "HISS": -0.14, "TASK": -0.39, "r²SCAN": -0.43}, "0/−1": {"HSE06": 0.03, "HISS": 0.28, "TASK": 0.05, "r²SCAN": -0.15}}, "passivated": "No deep level was found."}, "agreement_of_the_functionals": {"spread_of_the_binding_energy_at_mid-gap": "0.21 eV, or 11% of HSE06's binding energy", "all_give_the_reaction_with_the_elements_one_sign": true, "all_give_one_effect_on_the_gap": false}, "bare_at_mid-gap_in_HSE06": [{"charge": "−1", "net_spin_moment_mu_B": 0, "atoms": [{"atom": "Ge3", "bonds_angstrom": {"O100": 2.015, "Ge11": 2.602, "Ge16": 2.624}, "bond_angles_degrees": [90.9, 95.2, 104.4], "iao_charge": 0.39, "iao_charge_in_the_clean_stack": 0.54}], "largest_move_of_a_host_atom_angstrom": {"within 5 Å": 0.53, "beyond": 0.07}, "included_correction_for_periodic_images_eV": 0.02}], "passivated_in_HSE06": [{"charge": "0", "net_spin_moment_mu_B": 0, "atoms": [{"atom": "Cl216", "bonds_angstrom": {"Ge3": 2.11}, "iao_charge": -0.16}, {"atom": "Ge3", "bonds_angstrom": {"O100": 1.862, "Cl216": 2.11, "Ge11": 2.453, "Ge16": 2.487}, "bond_angles_degrees": [93.6, 95.0, 112.2, 116.7, 116.9, 117.9], "iao_charge": 0.64, "iao_charge_in_the_clean_stack": 0.54}], "new_bonds_angstrom": {"Ge3–Cl216": 2.11}, "largest_move_of_a_host_atom_angstrom": {"within 5 Å": 0.53, "beyond": 0.13}, "included_correction_for_periodic_images_eV": 0.0, "near_atoms_angstrom": {"Ge3": [-0.64, 0.18, 0.82], "Cl216": [0.64, -0.18, -0.82], "O100": [-1.69, 1.44, -0.06], "Ge11": [1.13, 1.22, 2.16], "Ge16": [-1.78, -1.8, 1.81], "O209": [-0.42, -2.76, -1.64], "Hf185": [-1.74, 2.26, -2.13], "O168": [2.39, -1.01, -2.45], "O114": [-1.13, 0.74, -3.34], "Ge2": [2.53, 2.57, 0.66], "O104": [3.33, 1.55, -0.47], "Hf149": [1.42, -2.7, -2.34], "O213": [0.17, 2.87, -2.59], "Ge6": [-2.88, 2.63, 0.74], "O106": [2.53, -3.37, -0.79], "Hf182": [3.67, 0.53, -2.22], "O161": [2.35, 1.55, -3.39], "Ge17": [-0.2, 2.57, 3.65], "Ge24": [-3.09, -0.35, 3.35]}}], "higher_forms_with_the_passivant": {"charge 0": {"HSE06": [{"eV_higher": 0.07, "net_spin_moment_mu_B": 0, "new_bonds_angstrom": {"Ge3–Cl216": 2.18, "O103–Hf199": 2.78, "Hf149–Cl216": 2.96}}], "r²SCAN": [{"eV_higher": 0.1, "net_spin_moment_mu_B": 0, "new_bonds_angstrom": {"Ge3–Cl216": 2.19, "Hf149–Cl216": 2.94}}, {"eV_higher": 0.7, "net_spin_moment_mu_B": 0, "new_bonds_angstrom": {"Ge3–Cl216": 2.14, "Ge16–O209": 1.79, "O111–Hf149": 2.16, "O121–Hf129": 2.26, "Hf123–O178": 2.26, "O125–Hf202": 2.51, "Hf131–O198": 2.27, "O132–Hf149": 2.46}, "broken_bonds_angstrom": {"Ge16–Ge24": 3.34, "O111–Hf160": 3.33, "Hf119–O125": 3.0, "Hf149–O209": 3.91, "Hf153–O198": 2.92}}]}}, "run_times": ["r²SCAN relaxation in our DFT code, 10 runs (214 to 215 atoms): 202 to 739 s each on 16 vCPUs (AMD EPYC, Intel Xeon).", "search of the defect's forms with the learned potential PET-MAD, 3 runs (214 to 215 atoms): 132 to 362 s each on 16 vCPUs (AMD EPYC).", "r²SCAN single point with a search for lower states in our DFT code, 5 runs (214 to 215 atoms): 225 to 1,122 s each on 32 vCPUs (AMD EPYC, Intel Xeon).", "r²SCAN rough single points on the proposed forms in our DFT code, 4 runs (214 to 215 atoms): 60 to 207 s each on 16 vCPUs (AMD EPYC, Intel Xeon, Intel Xeon 6975P-C).", "HSE06 relaxation in our DFT code (215 atoms): 27 s on one H200.", "HSE06 single point with a search for lower states in our DFT code, 3 runs (214 to 215 atoms): 62 to 68 s each on one H200.", "HSE06 relaxation in our DFT code, 5 runs (214 to 215 atoms): 418 to 1,280 s each on 32 vCPUs (AMD EPYC).", "HSE06 single point with a search for lower states in our DFT code, 2 runs (214 to 215 atoms): 68 to 70 s each on one H100.", "HISS single point with a search for lower states in our DFT code, 4 runs (214 to 215 atoms): 84 to 97 s each on one H200.", "TASK single point with a search for lower states in our DFT code, 4 runs (214 to 215 atoms): 187 to 595 s each on 32 vCPUs (AMD EPYC).", "relaxations with a learned potential, and not DFT, 2 runs (215 atoms): 6 to 13 s each on one shared H100.", "HISS single point with a search for lower states in our DFT code (215 atoms): 88 s on one H100."]}